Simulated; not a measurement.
{"formula": "LaNiSb2", "space_group": "P4/nmm", "property": "optical response and colour of a metal", "method": {"name": "r²SCAN", "program": "dft", "known_error": "In our tests on 21 metals, its reflectance near 633 nm missed the measured one by 4 percentage points in the median, but by 19 to 28 in copper, TiN and AuAl₂, and in an earlier test by 38 in VN."}, "notes": ["The spectrum is that of independent particles, without local fields or spin–orbit coupling. The free electrons' damping isn't calculated, but taken as 0.1 eV. The transitions between bands are smeared by 0.1 eV, and their lifetimes, which would smooth peaks and dips, are left out.", "A reflectance is a flat surface's at normal incidence, and the colour is that of its mirror reflection in daylight. They and ε are means over polarisations. The film is free-standing and has that mean ε, and the sunlight is AM1.5G. The sphere is far smaller than the wavelength, and a value for a range is a mean over photon energy. The dip is the lowest clear local minimum from 390 to 750 nm, and its place is only rough.", "r²SCAN misplaces the f levels of La, so the transitions from or to them are unreliable.", "The lowest plasmon is taken as the first energy at which ε₁ rises through zero with an ε₂ under 2, or under 5 if that zero is sharp. The strongest peak of energy loss can lie far higher. Over 8 eV ε₁ often grazes zero, so the plasmon can be many eV wide, and another zero could have counted. Its energy hasn't been tested against measurement."], "structure": {"origin_choice": 2, "cell": {"a": 4.422, "c": 10.087}, "sites": [["La", "2c", 0.25, 0.25, 0.2426], ["Ni", "2a", 0.75, 0.25, 0], ["Sb", "2b", 0.75, 0.25, 0.5], ["Sb", "2c", 0.25, 0.25, 0.8764]], "relaxed_in": "r²SCAN", "starting_structure": "a calculated one from the Materials Project"}, "values": {"unscreened_plasma_energy_of_free_electrons_eV": 3.78, "least_unscreened_plasma_energy_over_polarisations_eV": 1.7, "polarisation_of_plasmon_and_onset": "across c", "lowest_plasmon_eV": 14.78, "interband_onset_eV": null, "reflectance_percent": {"450 nm": 40, "550 nm": 49, "633 nm": 43, "650 nm": 43}, "permittivity_at_633_nm": {"ε1": 1.9, "ε2": 11}, "dip_in_reflectance": {"wavelength_nm": 430, "reflectance_percent": 38}, "interband_ε2": {"0.5 eV": 77, "0.75 eV": 45, "1 eV": 26, "1.25 eV": 15, "1.5 eV": 12, "2 eV": 12, "3 eV": 10, "5 eV": 9.9}, "colour_CIELAB": {"L*": 74, "a*": -6, "b*": 7, "C*": 9}, "sunlight_absorbed_by_an_opaque_piece_percent": 44, "daylight_through_a_10_nm_film_percent": 35, "width_of_hyperbolic_range_eV": 0.0, "absorption_of_a_small_sphere_in_water_um2_per_um3": {"400 to 700 nm": 19, "700 to 1350 nm": 6.8}, "mean_interband_ε2_from_800_to_2500_nm": 31}, "ground_state": {"method": "r²SCAN", "program": "dft", "energy_above_hull_meV_per_atom": 43, "magnetic_order": "none"}, "notes_on_the_results": {"notes": ["The free electrons' plasma energy is 3.78 eV (4.5 across c and 1.7 along c). The plasmon is given for light polarised across c, where the crystal conducts best. That polarisation's ε₁ first rises through zero at 2.84 eV, but with an ε₂ of 8.6 that is too damped to count as a plasmon. The lowest zero that is sharp, or has little loss, is the plasmon at 14.78 eV.", "Up to 8 eV, the mean ε₂ of the transitions between bands has local peaks of 13 at 2.2 eV and 11 at 3.4 eV. For light polarised across c, the ε₂ of the transitions between bands is already over 1 at 0.3 eV, the lowest energy that is looked at, so no onset is given. A clear window, in which it stays under 1 just above the plasmon, is looked for only where the plasmon lies under 5 eV.", "At 633 nm, by axis, ε is −0.69 + 12i across c and 7.2 + 9.0i along c. Depending on the polarisation, it reflects 47% across c and 34% along c, a contrast of 13 points.", "Between 0.5 and 5 eV, a small sphere of it in water absorbs with its most prominent peak at 1.84 eV, where its cross-section for each volume is 16 μm² per μm³ and ε is −3.5 + 11i for the polarisation that absorbs most. By 5 eV that cross-section has risen further, to 46. The sphere's plasmon needs ε₁ near −3.5 and a small ε₂.", "From 0.33 eV to 2.84 eV, ε₁ is negative for one polarisation and positive for another, and that is the widest of several such stretches. But to count as hyperbolic it has to be larger in size than ε₂ in both, and no such range is 0.05 eV wide. Within that stretch it comes nearest at 1.48 eV, where ε is −13 + 13i across c and 6.9 + 12i along c."]}, "run_times": {"this_property": ["r²SCAN single point with independent-particle optics (8 atoms, 294 k-points, 89 empty bands): 33 min on 4 vCPUs (Intel Xeon)."]}}